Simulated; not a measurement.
{"formula": "BaCo2Ga6Al3", "space_group": "P6/mmm", "property": "relaxed structure and formation energy", "method": {"name": "r²SCAN", "program": "dft", "known_error": "On alloys and other crystals with few anions or none in our tests, it missed measured formation enthalpies by 0.05 eV per atom and volumes by 1.5% on average. Its competing phases and elements may have used any of our builds. Put on one zero, their energies agreed within 0.13 meV per atom in nine of ten, but about one magnetic run in fifty ended in another state."}, "notes": ["A learned potential took the relaxation's first steps, and DFT finished it. No distortion of lower symmetry was looked for, except any that an order of spins or orbitals brings, so the crystal may be unstable against one.", "The hull is built from a list of measured and predicted phases of these elements, in the same method. Most of those were relaxed by a learned potential and then loosely by DFT, which in a few left the potential's cell as it was.", "In our tests the cohesive energies of 22 transition metals missed by 0.4 eV per atom on average, and a compound carries its elements' errors in proportion.", "The states at the Fermi level are averaged over about 0.1 eV.", "Our list of phases has no other structure of this formula, so none was compared.", "r²SCAN puts the magnetic metals Cr, Fe and Co too low in energy beside many of their compounds, so one that has been made can seem unstable, most of all where that element is among its competing phases. In our tests, the formation energies of CoSb, Co₂P, Zr₂Co, HfCo₂, FeGe, FeSi and Cr₃Si lay about 0.1 to 0.2 eV per atom above measured ones, but those of Pt's alloys with Cr or Fe (CrPt₃, FePt, FePt₃ and Fe₃Pt) lay about as far below."], "structure": {"cell": {"a": 7.816, "c": 3.923}, "sites": [["Ba", "1a", 0, 0, 0], ["Co", "2c", "1/3", "2/3", 0], ["Ga", "6m", 0.2133, 0.4266, 0.5], ["Al", "3f", 0.5, 0, 0]], "relaxed_in": "r²SCAN", "before_relaxation": {"source": "a calculated one from the Open Quantum Materials Database", "space_group": "P6/mmm", "cell": {"a": 7.907, "c": 3.946}, "sites": [["Ba", "1a", 0, 0, 0], ["Co", "2c", "1/3", "2/3", 0], ["Ga", "6m", 0.2122, 0.4244, 0.5], ["Al", "3f", 0.5, 0, 0]]}}, "values": {"formation_energy_eV_per_atom": -0.387, "energy_above_hull_meV_per_atom": 24, "cohesive_energy_eV_per_atom": 3.66, "band_gap_eV": 0.0, "states_at_fermi_level_per_eV_per_atom": 0.12, "unenhanced_sommerfeld_coefficient_mJ_per_K2_per_mol_of_atoms": 0.29, "density_g_per_cm3": 6.04, "volume_Å3_per_atom": 17.29, "magnetic_order": "none", "dimensions_of_bonding": 3, "is_polar": false, "nearest_neighbours_Å": {"Co–Al": 2.26, "Co–Ga": 2.55, "Ba–Ga": 3.49}, "neighbours": {"Ba": "12 Ga at 3.49 Å, 6 Al at 3.91 Å and 2 Ba at 3.92 Å", "Co": "3 Al at 2.26 Å and 6 Ga at 2.55 Å", "Ga": "2 Co at 2.55 Å (101° apart), 4 Al at 2.81 Å, 4 Ga (2 at 2.82 and 2 at 2.89 Å) and 2 Ba at 3.49 Å", "Al": "2 Co at 2.26 Å (180° apart), 8 Ga at 2.81 Å, 6 Al (4 at 3.91 and 2 at 3.92 Å) and 2 Ba at 3.91 Å"}, "shortest_distances_of_other_pairs_Å": {"Co–Co": 3.92}, "lowest_mixture_of_other_formulas": [{"formula": "BaGa4", "space_group": "I4/mmm", "share_of_atoms": 0.417, "formation_energy_eV_per_atom": -0.509, "structure_is_from": "the Materials Project"}, {"formula": "CoAl", "space_group": "Pm-3m", "share_of_atoms": 0.222, "formation_energy_eV_per_atom": -0.537, "structure_is_from": "the Materials Project"}, {"formula": "Co2Al5", "space_group": "P6_3/mmc", "share_of_atoms": 0.194, "formation_energy_eV_per_atom": -0.408, "structure_is_from": "the Materials Project"}, {"formula": "Ga", "share_of_atoms": 0.167}], "energy_above_that_mixture_meV_per_atom": 24}, "notes_on_the_results": {"notes": ["The formation energy is relative to bcc Ba, ferromagnetic fcc Co (lower in r²SCAN than its usual form), α-Ga and fcc Al.", "No lower state came from starting with parallel spins."]}, "run_times": {"relaxation_and_ground_state": ["The learned potential PET-OMat, first guess at the structure, which DFT may not use (12 atoms): 7 s on 4 vCPUs (AMD EPYC).", "r²SCAN single point, 5 runs (12 atoms): from 8 s (225 k-points, light settings) to 16 s (637 k-points) on 4 vCPUs (AMD EPYC), summing to 69 s.", "r²SCAN relaxation (12 atoms, 250 k-points, 6 steps): 10 s on 16 vCPUs (AMD EPYC).", "r²SCAN single point with band energies (12 atoms, 250 k-points, bands at 128 k-points): 12 s on 16 vCPUs (AMD EPYC).", "Together these used 11 vCPU-minutes."]}}